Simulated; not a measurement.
{"material": "amorphous Nb₀.₈Y₀.₂O₂.₃ on Ga₂AsSb", "family": "amorphous insulators on silicon, germanium and other cubic channels", "design": {"channel": "Ga2AsSb", "host": "Nb", "guest": "Y", "share": 0.2, "nitrogen": 0}, "what": "band alignment of amorphous Nb₀.₈Y₀.₂O₂.₃ and Ga₂AsSb(001), as the mean of 10 stacks", "method": "A stack is periodic, with two abrupt interfaces on Ga₂AsSb(001), and has no native oxide, interlayer, hydrogen or fixed charge. Both of the channel's faces end in Ga. The insulator has just enough extra anions to take the electrons of the faces' cut bonds. The channel is an unstrained, ordered cell of eight atoms, and not a random alloy. The insulator was melted and quenched between the faces by the learned potential PET-MAD, with every mass set to 25 u, under restraints that keep the channel whole, its back bonds free of anions, the anions apart and the film unpolarised. Then r²SCAN relaxed it for up to about eight steps at one k-point, with the channel's inner planes held, and lined up the two sides by the potentials at their atoms. The insulator's edges are medians over 6 cells of the glass alone, which PET-MAD quenched and r²SCAN relaxed. They are from PBE0 with 1/ε∞ of exact exchange, in one snapshot of PET-MAD's zero-point and 300 K vibrations. The channel's edges are HSE06's at r²SCAN's lattice, with the valence edge raised as spin–orbit coupling raises r²SCAN's. The code is our DFT code, but for the channel's lattice and spin–orbit shift and the glass's ε∞, which are VASP's. The optical permittivity is from r²SCAN in VASP.", "check_against_measurements": {"summary": "This method failed its check, against internal photoemission from one group on 12 channels and photoemission from seven groups on silicon. Between channels, a change in the insulator's conduction edge over the channel's valence edge was 0.68 eV off (root mean square), where 0.5 was allowed and predicting no change gives 0.70. A change of insulator was 0.69 eV off for electrons, against 0.64, and 0.87 for holes, against 0.92. Without silica, both were about twice as far off as predicting no change. Against internal photoemission, the conduction edges of insulators other than silica lay 0.5 eV too low on silicon, on average, and 0.5 eV too high on germanium. Barriers for holes were 0.7 eV too high on average, and Al₂O₃'s and HfO₂'s on silicon 0.9 to 2.3 eV too high. Nine of the alloy channels weren't compared, SiGe among them. The channel's gap, which the barrier for electrons subtracts, is unchecked, as are the density, the permittivity and the bonds.", "properties": {}}, "caveats": ["The potential feels no long-range field, and it sets where the ions near the interface end up, and so the interface's dipole. Melting eight pairs again in r²SCAN moved their mean barriers by up to 0.7 eV, and the standard errors leave that out.", "A stack has a gap if r²SCAN gives it over 0.3 eV at its one k-point. The others are averaged in, and the mean is unsound if they are the majority.", "By our own rule, a cell is partly crystallised if its cations' strongest Bragg peak is over half a perfect crystal's. Glassy ones have 0.15 to 0.4 of it, and some lie between.", "The hybrid's gaps of these glasses can miss those of real films by about 2 eV either way. Silica's is 9.9 eV against a measured 8.9 (Afanas'ev and Stesmans, 2000)."], "percent_of_stacks_with_a_gap": 100.0, "channel_gap_ev": 0.405, "values": {"electron_barrier_ev": 1.167, "hole_barrier_ev": 3.73, "insulator_gap_ev": 5.303}, "standard_errors_of_sampling": {"electron_barrier_ev": 0.1, "hole_barrier_ev": 0.11, "insulator_gap_ev": 0.1}, "standard_deviation_between_stacks_ev": 0.285, "with_the_glass_edges_from": {"r2scan": {"electron_barrier_ev": 0.437, "hole_barrier_ev": 2.7}, "hse06": {"electron_barrier_ev": 0.763, "hole_barrier_ev": 3.411}, "dielectric_dependent_pbe0_at_rest": {"electron_barrier_ev": 1.205, "hole_barrier_ev": 3.974}}, "partly_crystallised_but_counted_with_the_rest": {"stacks": "0 of 10", "cells_of_the_glass": "0 of 6"}, "definitions": "The barrier for holes is the channel's valence edge less the insulator's, and that for electrons is the insulator's conduction edge less the channel's. By our own rule, the glass's valence edge passes over one filled level for every 20 anions, which in oxides usually puts it 0.2 to 0.7 eV under the highest, and with nitrogen can put it further. Its conduction edge passes over up to as many empty levels that are spread over fewer than ten atoms.", "run_times": ["r²SCAN and HSE06 on the channel's crystal in our DFT code (8 atoms): 91 s on 16 vCPUs (AMD EPYC).", "melt, quench and vibrations of the glass with PET-MAD, 6 runs (99 atoms): 2,454 to 2,585 s each on 4 vCPUs (AMD EPYC).", "r²SCAN relaxation of the glass in our DFT code, 6 runs (99 atoms): 217 to 1,347 s each on 16 vCPUs (AMD EPYC, Intel Xeon).", "levels of the glass in our DFT code, once with HSE06 and twice with dielectric-dependent PBE0, 6 runs (99 atoms): 314 to 1,065 s each on 16 vCPUs (AMD EPYC, Intel Xeon).", "melt and quench of the insulator on the channel with PET-MAD, 10 runs (232 atoms): 1,134 to 1,478 s each on 16 vCPUs (AMD EPYC).", "r²SCAN relaxation of the stack in our DFT code, 10 runs (232 atoms): 359 to 1,336 s each on 16 vCPUs (AMD EPYC, Intel Xeon)."]}